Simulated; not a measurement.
{"formula": "C9H15CoNO7P2", "space_group": "Cc", "property": "band gap", "method": {"name": "HSE06, without phonons or spin–orbit coupling", "program": "dft", "known_error": "In our tests on 44 magnetic insulators of 3d metals, HSE06 missed the measured gap, mostly an edge of absorption, by 0.7 eV on average, and was usually too wide."}, "notes": ["Excitations within a partly filled d shell can absorb light far below this gap.", "Coordinates of k are in the reciprocal axes of the conventional cell.", "The remaining notes are on the crystal's structure and ground state.", "r²SCAN+rVV10 can choose the wrong magnetic order, or give one to a crystal that really has none."], "structure": {"cell": {"a": 8.457, "b": 26.072, "c": 6.16, "beta": 113.33}, "sites": [["N", "4a", 0.004, 0.1169, -0.0002], ["H", "4a", 0.0231, 0.2296, 0.7016], ["H", "4a", 0.0563, 0.1538, 0.3329], ["H", "4a", 0.0689, 0.3208, 0.8178], ["H", "4a", 0.0629, 0.4521, 0.2747], ["H", "4a", 0.0661, 0.4441, 0.0253], ["H", "4a", 0.1031, 0.405, 0.7124], ["H", "4a", 0.1336, 0.1358, 0.7836], ["H", "4a", 0.1581, 0.0942, 0.347], ["H", "4a", 0.2469, 0.1539, 0.0842], ["H", "4a", 0.2525, 0.3563, 0.3827], ["H", "4a", 0.2563, 0.0269, 0.6839], ["H", "4a", 0.293, 0.2949, 0.7001], ["H", "4a", 0.3428, 0.204, 0.8211], ["H", "4a", 0.3518, 0.3481, 0.1832], ["H", "4a", 0.475, 0.1451, 0.622], ["Co", "4a", 0.4023, 0.4606, 0.3501], ["C", "4a", 0.0101, 0.2954, 0.9036], ["C", "4a", 0.0386, 0.1154, 0.2539], ["C", "4a", 0.1657, 0.1243, 0.966], ["C", "4a", 0.357, 0.2697, 0.6201], ["C", "4a", 0.3708, 0.3442, 0.3682], ["C", "4a", 0.3827, 0.2183, 0.6852], ["C", "4a", 0.4082, 0.2893, 0.4468], ["C", "4a", 0.4577, 0.1855, 0.5754], ["C", "4a", 0.4856, 0.2561, 0.3402], ["P", "4a", 0.2852, 0.0636, 0.0151], ["P", "4a", 0.3762, 0.4214, 0.8063], ["O", "4a", 0.1378, 0.4436, 0.1951], ["O", "4a", 0.1643, 0.0217, 0.0285], ["O", "4a", 0.2106, 0.387, 0.711], ["O", "4a", 0.3305, 0.0544, 0.7921], ["O", "4a", 0.3488, 0.4699, 0.6553], ["O", "4a", 0.4366, 0.4317, 0.066], ["O", "4a", 0.4521, 0.0686, 0.229]], "relaxed_in": "r²SCAN+rVV10", "starting_structure": "a measured one from the Crystallography Open Database"}, "values": {"band_gap_eV": 5.02, "gap_type": "indirect", "valence_top_at": "zone-boundary point k = (0, 1, 0)", "conduction_bottom_at": "zone-boundary point k = (0, 1, 0.5)", "least_direct_gap_eV": 5.07, "least_direct_gap_at": "zone-boundary point k = (0, 1, 0)"}, "ground_state": {"method": "r²SCAN+rVV10", "program": "dft", "energy_above_hull_meV_per_atom": 136, "band_gap_eV": 1.93, "magnetic_order": "antiferromagnetic"}, "run_times": {"this_property": ["HSE06 single point with band energies (70 atoms, 12 k-points, bands at 4 k-points, spin-polarised): 2.9 min on 32 vCPUs (AMD EPYC)."]}}